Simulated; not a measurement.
{"formula": "LaPO4", "space_group": "P2_1/c", "property": "the elastic constants, and the bulk, shear and Young's moduli", "method": {"name": "small strains, starting from the crystal as relaxed in LAK", "program": "VASP 6.6.1", "run_in": "LAK", "as_run": ["VASP strained the relaxed crystal, in LAK."], "in_general": "The cell is strained slightly along each independent direction, its atoms are relaxed, and the elastic constants are read from the stresses, in the ground state's own method and magnetic order. The moduli are Hill's means for a dense polycrystal at 0 K. They say how a perfect crystal gives at first, and nothing of when it yields or breaks. Our DFT code, VASP or ABINIT gives the forces and stresses, and our own scripts fit the constants to them. Outside our DFT code they also relax the atoms, and they correct VASP's stress for its cutoff."}, "notes": ["VASP strained the relaxed crystal, in LAK."], "values": {"bulk_modulus_in_GPa": 116, "shear_modulus_in_GPa": 51, "Young's_modulus_in_GPa": 134}, "structure": {"cell": {"a": 6.558, "b": 7.139, "c": 8.352, "beta": 126.46}, "sites": [["La", "4e", 0.1831, 0.1604, 0.2825], ["P", "4e", 0.3072, 0.6635, 0.1958], ["O", "4e", 0.1179, 0.6705, 0.6201], ["O", "4e", 0.1964, 0.509, 0.2514], ["O", "4e", 0.3282, 0.6065, 0.0284], ["O", "4e", 0.4216, 0.2153, 0.1297]], "relaxed_in": "LAK", "starting_structure": "a measured one from the Crystallography Open Database"}, "notes_on_the_results": {"notes": ["Elastic constants in GPa (atoms relaxed under strains of about 1%, x along a and y in the plane of a and b): C₁₁ = 245, C₁₂ = 74.5, C₁₃ = 72.8, C₂₂ = 205, C₂₃ = 70.1, C₃₃ = 181, C₄₄ = 45.3, C₅₅ = 41.7, C₆₆ = 45.0, C₁₅ = −2.7, C₂₅ = −15.3, C₃₅ = −16.3, C₄₆ = −11.4.", "A polycrystal, by Hill's mean: bulk modulus 116 GPa, shear modulus 51.4 GPa, Young's modulus 134 GPa, Poisson's ratio 0.31."]}, "run_times": {"this_calculation": ["The learned potential PET-OMat, finite-difference Hessian to precondition DFT's relaxation, 9 runs (24 atoms): 12 to 17 s each on 4 vCPUs (AMD EPYC), summing to 2.3 min.", "VASP, LAK relaxation in a fixed cell for the elastic constants, 9 runs (24 atoms, 60 k-points): from 7.6 min (2 steps) to 66 min (12 steps) on 16 vCPUs, summing to 5.3 h.", "Together these used 85 vCPU-hours."]}}